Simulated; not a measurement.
{"formula": "Na2Mn2CrO6", "space_group": "C2", "property": "effective masses", "method": {"name": "r²SCAN+U without spin–orbit coupling or phonons, as the bare bands' conductivity masses, averaged over each edge's carriers at 300 K", "program": "The DFT code and BoltzTraP2 26.3.1"}, "notes": ["A carrier's mass is the harmonic mean over directions.", "The distance to the next band is the least at one k-point, among the states within 0.1 eV of the edge.", "A density-of-states mass is that of one band with both spins which would hold as many carriers.", "The moments are held in their order, which a real crystal may have lost at 300 K. Another order, even of nearly the same energy, can halve or double a heavy mass.", "These masses can depend strongly on the U, and with the same U two codes differed by a quarter in one of our tests. Real carriers in such a crystal may hop as small polarons, which are left out.", "Coordinates of k are in the reciprocal axes of the conventional cell.", "The remaining notes are on the crystal's structure and ground state.", "In our tests on oxides, the gap in r²SCAN with a U missed measured ones by 0.5 eV on average, and was about as often too wide as too narrow.", "r²SCAN+U can choose the wrong magnetic order, or give one to a crystal that really has none.", "With a U, an order of the d orbitals can distort a crystal far more than it really does."], "caution": "Some of these results are doubtful; see the notes after them.", "structure": {"cell": {"a": 5.18, "b": 8.678, "c": 5.741, "beta": 108.85}, "sites": [["Na", "2a", 0, 0, 0], ["Na", "2a", 0, 0.3377, 0], ["Mn", "2b", 0, 0.5002, 0.5], ["Mn", "2b", 0, 0.8314, 0.5], ["Cr", "2b", 0, 0.1698, 0.5], ["O", "4c", 0.206, 0.3436, 0.6983], ["O", "4c", 0.2299, 0.6655, 0.6845], ["O", "4c", 0.2355, 0.9974, 0.6819]], "relaxed_in": "r²SCAN+U (U = 1.7 eV on Mn and 1 eV on Cr)", "starting_structure": "a calculated one from the Alexandria database"}, "values": {"electron_mass_mₑ": 6.0, "electron_masses_by_direction_mₑ": {"at 17° from a": 3.5, "at 17° from the normal to the ab plane": 5.5, "along b": 26}, "electron_density_of_states_mass_mₑ": 5.0, "effective_density_of_conduction_states_at_300_K_per_cm3": 2.8e+20, "conduction_bottom_at": "near k = (0.51, 0, −0.45)", "distance_to_the_next_conduction_band_of_its_spin_eV": 0.35, "distance_to_the_conduction_bottom_of_the_other_spin_eV": 0.17, "hole_mass_mₑ": 16, "hole_masses_by_direction_mₑ": {"along a": 9.3, "along b": 17, "normal to the ab plane": 49}, "hole_density_of_states_mass_mₑ": 9.2, "effective_density_of_valence_states_at_300_K_per_cm3": 7e+20, "valence_top_at": "zone-boundary point k = (0, 0, 0.5)", "distance_to_the_next_valence_band_of_its_spin_eV": 1.49, "distance_to_the_valence_top_of_the_other_spin_eV": 0.44}, "ground_state": {"method": "r²SCAN+U", "program": "dft", "energy_above_hull_meV_per_atom": 17, "magnetic_order": "ferrimagnetic"}, "notes_on_the_results": {"notes": ["The gap of these bands, 1.31 eV, is well under HSE06's, 2.57, but HSE06 can overstate the gaps of such compounds, so either may be the nearer.", "The remaining notes are on the crystal's structure and ground state.", "The crystal's relaxation began in space group C2/m with 11 atoms in the primitive cell, and didn't keep that symmetry.", "Against the structure on which the magnetic orders were first compared, the lowest one's relaxation shifts atoms by up to 0.11 Å."], "on_the_method": {"known_error": "We have no test on magnets or on bands as narrow as its electrons' and holes', whose masses depend strongly on the functional and the U, and whose real carriers often hop as small polarons."}}, "run_times": {"this_property": ["r²SCAN+U single point with band energies, 5 runs (11 atoms, 336 k-points, spin-polarised): from 26 s (bands at 1 k-point) to 76 s (bands at 299 k-points) on 16 vCPUs, summing to 3.7 min.", "BoltzTraP2, band interpolation and Boltzmann transport (11 atoms, 5 bands, 388 irreducible k-points): 8 s on 4 vCPUs (Intel Xeon).", "Together these used 59 vCPU-minutes."]}}